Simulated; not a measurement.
{"formula": "Rb3TlU2Te6", "space_group": "C2/m", "property": "altermagnetism and spin splitting", "method": {"name": "r²SCAN+rVV10", "program": "dft", "known_error": "Its classing of a given order agreed with a second analysis for all 137 antiferromagnets in our tests, so it is as sure as the calculated order and structure."}, "notes": ["These values belong to the calculated collinear order, which may well not be the real one, and another order would have others.", "The values leave out spin–orbit coupling.", "The remaining notes are on the crystal's structure and ground state.", "A partly filled 5f shell has several states in r²SCAN, and a calculation can end in one that is up to 0.1 eV per atom above the lowest, with another gap and another ranking of the magnetic orders.", "The moments on uranium are the spins alone, without the orbital moment, which opposes the spin and is usually as large or larger. The real moments on uranium, and their order, may be quite different, or they may vanish.", "With moments on an open 5f shell, the gap in r²SCAN+rVV10 was typically one to two thirds of HSE06's in our tests, both without spin–orbit coupling, which may narrow them.", "r²SCAN+rVV10 can choose the wrong magnetic order, or give one to a crystal that really has none."], "caution": "The crystal's structure or ground state is in some doubt; see the notes after the results.", "structure": {"cell": {"a": 21.131, "b": 4.624, "c": 10.03, "beta": 105.69}, "sites": [["Rb", "2a", 0, 0, 0], ["Rb", "4i", 0.3466, 0, 0.6611], ["Tl", "2c", 0, 0, 0.5], ["U", "4i", 0.3313, 0, 0.1662], ["Te", "4i", 0.171, 0, 0.6314], ["Te", "4i", 0.178, 0, 0.057], ["Te", "4i", 0.4747, 0, 0.2456]], "relaxed_in": "r²SCAN+rVV10", "starting_structure": "a calculated one from the Alexandria database"}, "values": {"is_altermagnet": false, "largest_spin_moment_within_a_sphere_μB": 2.15}, "ground_state": {"method": "r²SCAN+rVV10", "program": "dft", "energy_above_hull_meV_per_atom": 12, "magnetic_order": "antiferromagnetic"}, "notes_on_the_results": {"notes": ["In the calculated order, spins are opposed in all of the U–U pairs at 4.62 Å and in half at 4.70 Å. The real crystal's pattern can be another.", "It isn't an altermagnet, since a translation takes one spin's atoms to the other's, which makes the two spins' bands the same at every k-point. None of the orders that were searched is one.", "The remaining notes are on the crystal's structure and ground state.", "In its magnetic order, a distortion strains the crystal by up to 0.4% and shifts atoms by up to 0.01 Å, which is averaged out in the structure that is given.", "The ground state's band edges weren't searched for again with spin–orbit coupling, so its gap with that may be too wide."]}}